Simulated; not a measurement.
{"formula": "Cs7Fe4Te8", "space_group": "Cc", "property": "band gap", "method": {"name": "HSE06, without phonons or spin–orbit coupling, but for the values that name the coupling", "program": "dft", "known_error": "In our tests on 44 magnetic insulators of 3d metals, HSE06 missed the measured gap, mostly an edge of absorption, by 0.7 eV on average, and was usually too wide."}, "notes": ["HSE06 can open a false gap in a magnetic chalcogenide, pnictide or intermetallic compound of V, Cr, Fe, Co or Ni that is really a metal, or make a real gap far too wide: in one of our tests three times the measured one.", "That is with the moments along c, and is only an estimate, since a magnet's band edges may be other states in the two methods.", "Coordinates of k are in the reciprocal axes of the conventional cell.", "The remaining notes are on the crystal's structure and ground state.", "r²SCAN's large moments can open a gap in a chalcogenide or pnictide of Fe, Co or Ni that is really a metal, as FeSe is, though a real gap may also be over twice as wide.", "r²SCAN+rVV10 can choose the wrong magnetic order, or give one to a crystal that really has none."], "values": {"band_gap_eV": 1.48, "gap_type": "indirect", "valence_top_at": "Γ", "conduction_bottom_at": "zone-boundary point k = (0.5, 0.5, −0.5)", "least_direct_gap_eV": 1.51, "least_direct_gap_at": "zone-boundary point k = (0.5, 0.5, 0)", "band_gap_with_spin_orbit_eV": 1.41}, "structure": {"cell": {"a": 20.54, "b": 9.295, "c": 18.146, "beta": 117.91}, "sites": [["Cs", "4a", 0, 0.2326, 0], ["Cs", "4a", 0.0026, 0.2514, 0.2529], ["Cs", "4a", 0.0202, 0.2497, 0.5272], ["Cs", "4a", 0.021, 0.2546, 0.7795], ["Cs", "4a", 0.265, 0.2594, 0.6402], ["Cs", "4a", 0.2663, 0.2469, 0.8815], ["Cs", "4a", 0.2687, 0.2339, 0.4095], ["Fe", "4a", 0.2037, 0.3523, 0.1709], ["Fe", "4a", 0.2153, 0.1307, 0.0624], ["Fe", "4a", 0.3163, 0.3297, 0.1145], ["Fe", "4a", 0.318, 0.1314, 0.2162], ["Te", "4a", 0.1259, 0.03, 0.4387], ["Te", "4a", 0.1269, 0.4931, 0.712], ["Te", "4a", 0.1766, 0.402, 0.018], ["Te", "4a", 0.1794, 0.0825, 0.1838], ["Te", "4a", 0.3425, 0.4031, 0.2678], ["Te", "4a", 0.3534, 0.0625, 0.0958], ["Te", "4a", 0.3963, 0.4969, 0.074], ["Te", "4a", 0.402, 0.0271, 0.8433]], "relaxed_in": "r²SCAN+rVV10", "starting_structure": "a measured one from the Crystallography Open Database"}, "ground_state": {"method": "r²SCAN+rVV10", "program": "dft", "energy_above_hull_meV_per_atom": 0, "band_gap_eV": 0.85, "band_gap_with_spin_orbit_eV": 0.78, "magnetic_order": "antiferromagnetic"}, "notes_on_the_results": {"notes": ["The gap with spin–orbit coupling is HSE06's, less the 0.07 eV that the coupling takes from the gap in r²SCAN+rVV10 on this structure.", "The remaining notes are on the crystal's structure and ground state.", "The crystal's relaxation began in space group C2/c with 38 atoms in the primitive cell, and didn't keep that symmetry."]}, "run_times": {"this_property": ["HSE06 single point with band energies (38 atoms, 3 k-points, bands at 3 k-points, spin-polarised): 4.8 min on 32 vCPUs (Intel Xeon)."]}}